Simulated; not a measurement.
{"material": "Pd(001) on Sn-ended CaSnO₃(010) (orthorhombic perovskite structure)", "family": "metal films on oxides and halides", "design": {"metal": "Pd(001)", "substrate": "CaSnO3(010):Sn"}, "interface": "Pd(001) on Sn-ended CaSnO₃(010) (orthorhombic perovskite structure)", "metal_structure": "fcc", "model": "A clean film on a clean face, at 0 K. It is strained to a common cell with at least six of its atoms to a layer, and never to a smaller one or a multiple of that, even where the two lattices match, so it usually meets the face at many different sites. The work of adhesion is the work to part them, or twice the metal's surface energy if that is less. The contact angle follows from it by the Young–Dupré equation.", "method": "r²SCAN+rVV10 with PAW at 450 eV, in the DFT code. The learned potential PET-MAD searched for the face's reconstruction and the film's placing, and DFT relaxed the lowest that it found, with the ceramic's lower half held and the film's outer layers rigid. There is no dipole correction. Each material's crystal and surface energy, and an insulator's band edges, were calculated once beforehand, and aren't among this design's timed runs.", "check_against_measurements": {"summary": "The work of adhesion was compared with published wetting, mostly read at second hand (Harding 1970, Ogino 1973, Li 1992, Gladkikh 2015, and others). Nearly all is of liquid drops, whose works were divided by 0.78, the median ratio of the liquids' measured tensions to the calculated surface energies. On 46 pairs, changes were 0.73 J/m² off, against 0.84 for predicting none, but changes of substrate alone were no better than predicting none, and Fe, Co and Ni on silica came out about 1 J/m² too low. So the least change is supported only for a change of metal. A single contact angle, fitted to all pairs, does better, at 0.60. Pairs that reacted in the laboratory were left out, though some are allowed here, such as Ti on MgO. The angle was not scored, and the height and the barrier are unchecked. Three pairs that were found later, on Y₂O₃ and BaTiO₃, were missed by 0.4 to 0.6 J/m², and leave those figures nearly as they are. Only 16 of the listed crystals were compared, so the rest are unchecked, as are films of Sb, Bi and compounds.", "properties": {"work of adhesion": {"bar": "missed, with an error in a change of 0.73 J/m² where at most 0.45 was allowed, and 73% of signs right where 80% were needed", "least_change_taken_as_resolved": "0.8 J/m²"}}, "failed": {"a work of adhesion's change between two substrates": "an error in a change of 0.68 J/m², against a bar of 0.45 and 0.60 for predicting no change"}}, "known_limit": "The work to part is the strained film's, while the metal's surface energy is the unstrained one. The contact angle, the cap on the work of adhesion and any interface energy therefore mix the two, and may be biased where the strain changes the film's area by over 5%, as it does in this cell. The size of that bias wasn't calculated.", "warnings": ["This face's ending names its highest atoms, or an ionic crystal's highest cation, which needn't make up its whole outer plane."], "caution": "Some of these results are doubtful; see the notes after them.", "work_of_adhesion_J_per_m2": 1.96, "work_to_part_J_per_m2": 1.96, "work_to_part_before_sides_relax_J_per_m2": 2.26, "work_to_part_by_PET_MAD_J_per_m2": 1.45, "given_back_as_sides_relax_J_per_m2": {"film": 0.02, "ceramic": 0.28}, "contact_angle_degrees": 94, "metal_surface_energy_J_per_m2": 2.1, "ceramic_surface_energy_mean_of_both_faces_J_per_m2": 1.57, "first_layer_above_highest_ceramic_atom_angstrom": 1.97, "first_layer_to_nearest_ceramic_atom": {"Pd–Ca": {"least_angstrom": 4.27, "mean_angstrom": 4.69, "film_atoms": 9, "film_atoms_near_the_least": 4, "near_means_within_angstrom": 0.35}, "Pd–O": {"least_angstrom": 2.11, "mean_angstrom": 2.64, "film_atoms": 9, "film_atoms_near_the_least": 4, "near_means_within_angstrom": 0.35}, "Pd–Sn": {"least_angstrom": 2.63, "mean_angstrom": 2.92, "film_atoms": 9, "film_atoms_near_the_least": 6, "near_means_within_angstrom": 0.35}}, "in_the_top_angstrom_of_a_cell_of_the_bare_face": "4 O and 2 Sn", "area_angstrom2": 62.3, "film_principal_strains": [-0.0286, -0.0582], "angle_as_laid_between_film_shortest_in_plane_bond_and_face_shortest_repeat_degrees": 45.9, "k_mesh": [3, 3, 1], "electron_barrier_with_HSE06_edges_eV": 1.92, "ceramic_HSE06_gap_on_its_mesh_eV": 4.28, "barrier_range_over_the_middle_atoms_eV": 0.12, "barrier_definition": "The bulk's HSE06 conduction edge, lined up on the electrostatic potential at the slab's middle atoms, less the slab's r²SCAN+rVV10 Fermi level. The range is the span of those atoms' line-ups. That span is between single sites of a thin, relaxed slab, and isn't the mean's error. In 173 test designs the innermost atoms alone moved the mean by at most about 0.25 eV.", "bulk_HSE06_and_r2SCAN_edges_seconds_on_16_CPUs": 194, "crystals": ["CaSnO₃ is indexed in Pnma, with a = 5.670 Å, b = 7.870 Å, c = 5.498 Å, as DFT relaxed it. It started from the Crystallography Open Database's entry 9015404, which PET-MAD relaxed first."], "structure_relaxed_by_PET_MAD": {"cell_angstrom": [[5.498, 5.67, 0.0], [-5.498, 5.67, 0.0], [0.0, 0.0, 33.474]], "elements": ["Ca", "Ca", "Ca", "Ca", "O", "O", "O", "O", "O", "O", "O", "O", "Sn", "Sn", "Sn", "Sn", "O", "O", "O", "O", "Ca", "Ca", "Ca", "Ca", "O", "O", "O", "O", "O", "O", "O", "O", "Sn", "Sn", "Sn", "Sn", "O", "O", "O", "O", "Ca", "Ca", "Ca", "Ca", "O", "O", "O", "O", "O", "O", "O", "O", "Sn", "Sn", "Sn", "Sn", "O", "O", "O", "O", "Ca", "Ca", "Ca", "Ca", "O", "O", "O", "O", "O", "O", "O", "O", "Sn", "Sn", "Sn", "Sn", "O", "O", "O", "O", "Pd", "Pd", "Pd", "Pd", "Pd", "Pd", "Pd", "Pd", "Pd", "Pd", "Pd", "Pd", "Pd", "Pd", "Pd", "Pd", "Pd", "Pd", "Pd", "Pd", "Pd", "Pd", "Pd", "Pd", "Pd", "Pd", "Pd", "Pd", "Pd", "Pd", "Pd", "Pd", "Pd", "Pd", "Pd", "Pd"], "positions_angstrom": [[-2.626, 6.03, 5.681], [2.871, 6.03, 5.681], [-0.128, 3.195, 5.681], [-0.128, 8.865, 5.681], [-2.274, 8.276, 5.5], [-2.274, 2.606, 5.5], [5.018, 5.441, 5.5], [-0.48, 5.441, 5.5], [1.713, 4.588, 7.066], [-3.784, 4.588, 7.066], [1.03, 1.754, 7.066], [1.03, 7.424, 7.066], [2.73, 2.85, 7.451], [2.73, 8.521, 7.451], [0.014, 0.015, 7.451], [0.014, 5.686, 7.451], [-1.702, 6.779, 7.883], [3.796, 6.779, 7.883], [-1.052, 9.614, 7.883], [-1.052, 3.944, 7.883], [2.822, 5.36, 9.44], [-2.675, 5.36, 9.44], [-0.076, 8.195, 9.439], [-0.076, 2.525, 9.439], [2.181, 3.057, 9.436], [2.181, 8.728, 9.436], [-4.932, 5.892, 9.436], [0.565, 5.892, 9.436], [-1.081, 9.64, 10.986], [-1.081, 3.97, 10.986], [-1.669, 6.805, 10.986], [3.829, 6.805, 10.986], [-5.497, 5.67, 11.4], [0.001, 5.67, 11.4], [2.747, 2.834, 11.4], [2.747, 8.505, 11.4], [1.084, 1.697, 11.836], [1.084, 7.367, 11.836], [1.665, 4.532, 11.836], [-3.832, 4.532, 11.836], [-2.812, 5.97, 13.382], [2.672, 5.971, 13.385], [0.076, 3.138, 13.388], [0.07, 8.8, 13.384], [-2.193, 8.296, 13.383], [-2.182, 2.625, 13.378], [4.932, 5.456, 13.377], [-0.55, 5.462, 13.388], [1.677, 4.542, 14.963], [-3.826, 4.534, 14.932], [1.08, 1.702, 14.953], [1.082, 7.374, 14.952], [2.748, 2.829, 15.366], [-2.742, 2.84, 15.354], [0.0, -0.006, 15.348], [0.007, 5.672, 15.376], [-1.663, 6.803, 15.775], [3.832, 6.806, 15.761], [-1.083, 9.634, 15.766], [-1.07, 3.971, 15.781], [2.835, 5.364, 17.3], [-2.679, 5.382, 17.334], [-0.073, 8.218, 17.326], [-0.066, 2.517, 17.33], [2.177, 3.049, 17.367], [2.189, 8.722, 17.342], [-4.951, 5.841, 17.332], [0.601, 5.898, 17.382], [-1.18, 9.701, 18.792], [-1.11, 4.049, 18.793], [-1.575, 6.896, 18.762], [3.872, 6.84, 18.795], [-5.535, 5.611, 19.295], [-0.003, 5.682, 19.333], [2.752, 2.792, 19.326], [2.793, 8.487, 19.282], [0.951, 1.778, 19.568], [1.041, 7.506, 19.722], [1.702, 4.581, 19.81], [-3.692, 4.683, 19.595], [0.488, 12.825, 21.603], [2.262, 10.854, 21.588], [-1.451, 14.612, 21.584], [-2.277, 11.937, 21.849], [-0.452, 10.062, 21.797], [-4.276, 13.7, 21.791], [1.304, 15.526, 21.851], [3.183, 13.669, 21.874], [-0.614, 17.33, 21.875], [-0.506, 15.591, 23.976], [1.368, 13.763, 23.973], [3.094, 11.775, 23.931], [-2.335, 13.697, 23.938], [-0.432, 11.864, 23.906], [1.306, 9.865, 23.925], [-4.167, 11.805, 23.912], [-2.276, 9.972, 23.906], [-0.531, 7.995, 23.931], [-0.493, 13.704, 26.028], [1.339, 11.814, 26.028], [-2.326, 15.594, 26.028], [-2.326, 11.814, 26.028], [-0.493, 9.924, 26.028], [-4.158, 13.704, 26.028], [1.339, 15.594, 26.028], [3.172, 13.704, 26.028], [-0.493, 17.484, 26.028], [-0.493, 15.594, 27.974], [1.339, 13.704, 27.974], [3.172, 11.814, 27.974], [-2.326, 13.704, 27.974], [-0.493, 11.814, 27.974], [1.339, 9.924, 27.974], [-4.158, 11.814, 27.974], [-2.326, 9.924, 27.974], [-0.493, 8.034, 27.974]]}, "structure_relaxed_by_DFT": {"cell_angstrom": [[5.498, 5.67, 0.0], [-5.498, 5.67, 0.0], [0.0, 0.0, 33.474]], "elements": ["Ca", "Ca", "Ca", "Ca", "O", "O", "O", "O", "O", "O", "O", "O", "Sn", "Sn", "Sn", "Sn", "O", "O", "O", "O", "Ca", "Ca", "Ca", "Ca", "O", "O", "O", "O", "O", "O", "O", "O", "Sn", "Sn", "Sn", "Sn", "O", "O", "O", "O", "Ca", "Ca", "Ca", "Ca", "O", "O", "O", "O", "O", "O", "O", "O", "Sn", "Sn", "Sn", "Sn", "O", "O", "O", "O", "Ca", "Ca", "Ca", "Ca", "O", "O", "O", "O", "O", "O", "O", "O", "Sn", "Sn", "Sn", "Sn", "O", "O", "O", "O", "Pd", "Pd", "Pd", "Pd", "Pd", "Pd", "Pd", "Pd", "Pd", "Pd", "Pd", "Pd", "Pd", "Pd", "Pd", "Pd", "Pd", "Pd", "Pd", "Pd", "Pd", "Pd", "Pd", "Pd", "Pd", "Pd", "Pd", "Pd", "Pd", "Pd", "Pd", "Pd", "Pd", "Pd", "Pd", "Pd"], "positions_angstrom": [[-2.626, 6.03, 5.681], [2.871, 6.03, 5.681], [-0.128, 3.195, 5.681], [-0.128, 8.865, 5.681], [-2.274, 8.276, 5.5], [-2.274, 2.606, 5.5], [5.018, 5.441, 5.5], [-0.48, 5.441, 5.5], [1.713, 4.588, 7.066], [-3.784, 4.588, 7.066], [1.03, 1.754, 7.066], [1.03, 7.424, 7.066], [2.73, 2.85, 7.451], [2.73, 8.521, 7.451], [0.014, 0.015, 7.451], [0.014, 5.686, 7.451], [-1.702, 6.779, 7.883], [3.796, 6.779, 7.883], [-1.052, 9.614, 7.883], [-1.052, 3.944, 7.883], [2.822, 5.36, 9.44], [-2.675, 5.36, 9.44], [-0.076, 8.195, 9.439], [-0.076, 2.525, 9.439], [2.181, 3.057, 9.436], [2.181, 8.728, 9.436], [-4.932, 5.892, 9.436], [0.565, 5.892, 9.436], [-1.081, 9.64, 10.986], [-1.081, 3.97, 10.986], [-1.669, 6.805, 10.986], [3.829, 6.805, 10.986], [-5.497, 5.67, 11.4], [0.001, 5.67, 11.4], [2.747, 2.834, 11.4], [2.747, 8.505, 11.4], [1.084, 1.697, 11.836], [1.084, 7.367, 11.836], [1.665, 4.532, 11.836], [-3.832, 4.532, 11.836], [-2.816, 5.975, 13.369], [2.672, 5.979, 13.374], [0.08, 3.144, 13.374], [0.072, 8.808, 13.374], [-2.188, 8.29, 13.379], [-2.179, 2.623, 13.375], [4.929, 5.454, 13.374], [-0.556, 5.458, 13.383], [1.675, 4.544, 14.944], [-3.828, 4.538, 14.918], [1.082, 1.705, 14.936], [1.083, 7.376, 14.938], [2.749, 2.835, 15.352], [-2.742, 2.845, 15.344], [0.0, 0.0, 15.339], [0.006, 5.675, 15.361], [-1.66, 6.811, 15.773], [3.834, 6.814, 15.759], [-1.086, 9.643, 15.761], [-1.077, 3.98, 15.78], [2.836, 5.364, 17.288], [-2.676, 5.386, 17.326], [-0.076, 8.216, 17.311], [-0.072, 2.522, 17.322], [2.175, 3.054, 17.339], [2.183, 8.732, 17.32], [-4.947, 5.854, 17.317], [0.597, 5.897, 17.352], [-1.167, 9.705, 18.769], [-1.108, 4.046, 18.79], [-1.582, 6.896, 18.747], [3.864, 6.849, 18.774], [-5.534, 5.625, 19.281], [0.0, 5.685, 19.31], [2.756, 2.805, 19.303], [2.777, 8.496, 19.261], [0.952, 1.804, 19.543], [1.014, 7.518, 19.663], [1.734, 4.617, 19.746], [-3.698, 4.688, 19.577], [0.449, 12.775, 21.564], [2.293, 10.884, 21.559], [-1.428, 14.623, 21.548], [-2.264, 11.9, 21.755], [-0.458, 10.002, 21.76], [-4.197, 13.703, 21.73], [1.296, 15.516, 21.785], [3.154, 13.653, 21.857], [-0.58, 17.366, 21.856], [-0.508, 15.592, 23.913], [1.333, 13.737, 23.922], [3.121, 11.792, 23.895], [-2.338, 13.696, 23.861], [-0.475, 11.835, 23.853], [1.319, 9.892, 23.872], [-4.153, 11.806, 23.854], [-2.308, 9.946, 23.85], [-0.502, 8.018, 23.871], [-0.502, 13.704, 25.953], [1.33, 11.814, 25.953], [-2.335, 15.594, 25.953], [-2.335, 11.814, 25.953], [-0.502, 9.924, 25.953], [-4.167, 13.704, 25.953], [1.33, 15.594, 25.953], [3.163, 13.704, 25.953], [-0.502, 17.484, 25.953], [-0.502, 15.594, 27.899], [1.33, 13.704, 27.899], [3.163, 11.814, 27.899], [-2.335, 13.704, 27.899], [-0.502, 11.814, 27.899], [1.33, 9.924, 27.899], [-4.167, 11.814, 27.899], [-2.335, 9.924, 27.899], [-0.502, 8.034, 27.899]]}, "notes_on_the_results": {"warnings": ["The first layer's atoms have moved sideways against one another by 0.6 Å in rms, so that layer has turned or rearranged under the rest of the film, and the results are for that structure. In PET-MAD this placing takes 1.45 J/m² to part, against a median of 1.44 for all 16."]}, "run_times": ["search of a film's placings with PET-MAD (116 atoms): 97 s on 16 vCPUs (AMD EPYC).", "r²SCAN+rVV10 relaxation of a slab, 5 runs (36 to 116 atoms): 31 to 182 s each on 16 vCPUs (AMD EPYC).", "r²SCAN+rVV10 levels of a slab (116 atoms): 102 s on 16 vCPUs (AMD EPYC)."]}